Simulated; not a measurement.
{"formula": "BaScSb", "space_group": "P4/nmm", "property": "magnetic ground state among collinear orders", "method": {"name": "r²SCAN+rVV10", "program": "dft", "known_error": "On metals with no moment on V to Ni or in an f shell in our tests, it told rightly whether a magnet has a net moment or is an antiferromagnet in 4 of 7, gave moments to 7 of 18 that have no magnetic order, and made weak magnets' moments several times too large. Its competing phases and elements may have used any of our builds. Put on one zero, their energies agreed within 0.13 meV per atom in nine of ten, but about one magnetic run in fifty ended in another state."}, "notes": ["The moments are spins alone, and a site's is that within a sphere whose radius is about 0.4 of its atom's shortest bond.", "The values with spin–orbit coupling rest on a further run, with no atom moved and the spins started along c. All the others leave it out.", "The polarisation is averaged over about 0.1 eV.", "r²SCAN+rVV10 can give a metal moments that are too large, or that the real one lacks, and can choose the wrong order."], "caution": "Some of these results are doubtful; see the notes after them.", "structure": {"origin_choice": 2, "cell": {"a": 4.707, "c": 8.842}, "sites": [["Ba", "2c", 0.25, 0.25, 0.3537], ["Sc", "2a", 0.75, 0.25, 0], ["Sb", "2c", 0.25, 0.25, 0.782]], "relaxed_in": "r²SCAN+rVV10", "starting_structure": "a calculated one from the Alexandria database"}, "values": {"magnetic_order": "ferromagnetic", "kind_of_order_is_decided_in_this_method": true, "net_moment_μB_per_formula_unit": 1.92, "magnetisation_T": 0.23, "site_moments_μB": {"Ba": 0.21, "Sc": 0.78, "Sb": -0.04}, "spin_polarisation_at_fermi_level_percent": 64, "with_spin_orbit": {"sizes_of_spin_moments_μB": {"Ba": 0.21, "Sc": 0.78}, "net_spin_moment_μB_per_formula_unit": 1.95}, "without_it_on_the_same_k_points": {"sizes_of_spin_moments_μB": {"Ba": 0.21, "Sc": 0.78}, "net_spin_moment_μB_per_formula_unit": 1.95}, "list_of_orders": [{"order": "parallel spins", "energy_meV_per_magnetic_atom": 0}, {"order": "spins opposed in none of the Sc–Sc pairs at 3.33 Å, none at 4.71 Å and half at 8.84 Å", "energy_meV_per_magnetic_atom": 8.3}, {"order": "spins opposed in none of the Sc–Sc pairs at 3.33 Å, none at 4.71 Å and all at 8.84 Å", "energy_meV_per_magnetic_atom": 16.4}, {"order": "spins opposed in half of the Sc–Sc pairs at 3.33 Å, half at 4.71 Å and all at 8.84 Å (0.3 μB on Sc)", "energy_meV_per_magnetic_atom": 113}]}, "ground_state": {"method": "r²SCAN+rVV10", "program": "dft", "energy_above_hull_meV_per_atom": 62}, "notes_on_the_results": {"notes": ["By their coarse meshes of k-points, the list's energies can be several meV off.", "This is the lowest state found from ten collinear starts. The list's distances and energies, per Sc, are from rougher runs with fewer k-points, on the structure relaxed from parallel spins. With the two compared states relaxed and with the full k-points, the best other state of short period (spins opposed in none of the pairs at 3.33 Å, none at 4.71 Å and all at 8.84 Å) lies 10.6 meV per Sc higher. An order that turns over less often, as with two layers up and two down, or unevenly, as with one spin in four, lies closer to parallel spins, at +5.1 meV per Sc with the full k-points, but isn't counted as the best other state. The list leaves out further states, from +117 up."]}}